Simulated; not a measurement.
{"formula": "NiPd", "space_group": "R-3m", "property": "Bader charges", "method": {"name": "r²SCAN, with Bader's analysis of the density", "program": "our DFT code", "known_error": "In our tests on over 100 crystals, our DFT code's and VASP's mean charges of an element differed by 0.01 e in the median, and by about 0.3 e at most, in perchlorates, where our DFT code's match a calculation with all the electrons."}, "notes": ["A Bader charge is not an oxidation state: in a salt it's usually smaller, and in an alloy it also counts how the atoms share the space.", "Our own script averages the atoms' charges, and gives any maximum of the density on a bond between two like atoms of a non-metal or metalloid to those atoms.", "Electrons between the atoms, as in an electride, count as an atom's unless the density has a maximum there.", "The remaining notes are on the crystal's structure and ground state.", "r²SCAN can give a metal moments that are too large, or that the real one lacks, and can choose the wrong order."], "values": {"mean_charges_e": {"Ni": 0.25, "Pd": -0.25}, "mean_basin_volumes_Å3": {"Ni": 11.4, "Pd": 14.9}}, "structure": {"cell": {"a": 2.68, "c": 12.673}, "sites": [["Ni", "3a", 0, 0, 0], ["Pd", "3b", 0, 0, 0.5]], "relaxed_in": "r²SCAN", "starting_structure": "a calculated one from the Materials Project"}, "ground_state": {"method": "r²SCAN", "program": "our DFT code", "energy_above_hull_meV_per_atom": 49, "magnetic_order": "ferromagnetic"}, "run_times": {"this_property": ["Our DFT code, r²SCAN single point with Bader charges (2 atoms, 8,788 k-points, spin-polarised): 60 s on 4 vCPUs (AMD EPYC)."]}}